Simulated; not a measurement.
{"material": "P6₃/mmc C(0001) on Fd-3m TiW(111) [bcc (111)]", "family": "joints between two conductors", "design": {"substrate": "TiW", "film": "C P6_3/mmc", "fit": 1}, "method": "One abrupt interface between two stoichiometric slabs in vacuum, at 0 K, with the film strained to the substrate. Indices are on the axes of each space group's standard setting. Each crystal was relaxed beforehand in r²SCAN+rVV10 in VASP. The learned potential PET-MAD ranked its faces and endings, and with D3 chose the arrangement, and but for magnetic metals and some other magnets set the film's thinning and inner displacements and each slab's far face, which DFT holds as they are. r²SCAN+rVV10 in our DFT code (PAW, 480 eV, dipole correction) relaxed up to 6 Å on each side of the interface, and the same atoms of each slab alone, for up to three pairs of endings. The values are those of the pair with the highest work of separation less the cost of its two cuts, which is the potential's less what the bare slabs gain in DFT.", "check_against_measurements": {"summary": "The works were compared with published values for 30 pairs. The 6 pairs of solid elements, whose values rest on estimated surface energies, were 0.27 J/m² off (root mean square), but the 24 of a metal on a carbide, nitride or boride, mostly measured as liquid drops and then raised by 28% (the median by which the solid metals' calculated surface energies exceed their liquids' measured surface tensions), were 1.3 J/m² too high on average, and their differences hardly beat predicting none (1.15 against 1.26 J/m²). The work functions of 41 faces, nearly all of elements, were 0.31 eV off, and 0.11 eV too low on average. Works between other compounds, and the distance, are unchecked. About a fifth of the library was added after this comparison: most of its magnets, ordered alloys and semimetals, every crystal of over 24 atoms, and those with Pr, Nd or a noble gas.", "properties": {"work of separation": {"bar": "missed, with an error in a change of 1.18 J/m², against a bar of 0.45 and 1.44 for predicting no change", "least_change_taken_as_resolved": "1.45 J/m²"}, "contact potential": {"bar": "missed, with an error in a change of 0.41 eV, against a bar of 0.30 and 0.82 for predicting no change", "least_change_taken_as_resolved": "0.45 eV"}}}, "warnings": ["Under this face, TiW's ordered cell has planes with unlike shares of Ti and W, where a random alloy's are alike. So its bare levels and the values belong to this ordering and ending, and needn't be the alloy's.", "TiW is a small ordered cell, which stands for a crystal whose mixed atoms are usually disordered.", "Nothing tests how far the two crystals would react in time, or whether this interface could be grown. Other faces, endings or oxygen contents can give very different values."], "caution": "Some of these results are doubtful; see the notes after them.", "substrate": {"formula": "TiW", "space_group": "Fd-3m", "lattice_lengths_A": [6.341, 6.341, 6.341], "face": "(111)", "cells_in_the_ending": 1, "outer_planes_before_relaxing": "Ti, Ti at 0.9 Å, W at 1.8 Å, W at 2.7 Å", "on_the_relaxed_bare_face": "each element's outermost atom lies at a depth of 0.0 Å for Ti and 1.7 Å for W", "bare_work_function_eV": 3.34}, "film": {"formula": "C", "space_group": "P6_3/mmc", "lattice_lengths_A": [2.456, 2.456, 6.64], "face": "(0001)", "cells_in_the_ending": 1, "outer_planes_before_relaxing": "C₂, C₂ at 3.3 Å", "note": "The lattice lengths are the unstrained crystal's, and the bare levels the strained film's.", "bare_work_function_eV": 4.43}, "fit": "13 cells of C(0001) on 4 of TiW(111), with [52-70] along [10-1], in 69.6 Å² and 168 atoms; the film is strained by +1.3% and +1.3% in the plane and +0.3% along its normal", "values": {"work_of_separation_J_per_m2": 1.93, "shortest_distance_across_A": 2.18, "contact_potential_eV": 1.09}, "standard_errors": {"contact_potential_eV": 0.08}, "definitions": {"work_of_separation_J_per_m2": "The energy to part the interface into two relaxed slabs, with the film still strained.", "shortest_distance_across_A": "The shortest distance between an atom of the substrate and one of the film.", "contact_potential_eV": "The film's work function less the substrate's, on the bare faces that join.", "standard_errors": "Rough allowances for tied endings, a field in a slab, charge in r²SCAN's bands or a semimetal's gap on the k-mesh. They aren't statistical, and leave out the method's own error."}, "search": ["the learned potential PET-MAD, with D3's dispersion, relaxed 48 placings of 3 pairs of endings, and has a work of separation of 1.46 J/m² for this one", "TiW ends, before relaxing and in one cell of its face, in Ti, Ti at 0.9 Å, W at 1.8 Å, W at 2.7 Å", "C ends, before relaxing and in one cell of its face, in C₂, C₂ at 3.3 Å", "TiW's indices are on its ordered cell's axes, and its (111) is the (111) face of its parent bcc"], "other_endings": ["in the same DFT with TiW ending in Ti, W at 0.9 Å, W at 1.8 Å, Ti at 2.7 Å, which ranks 0.51 J/m² behind: contact potential +1.17 eV and work of separation 1.20 J/m², with a bare work function of 3.26 eV for TiW and C–Ti nearest across (its joined cell's furthest atom, of Ti, moved 0.49 Å)", "in the same DFT with TiW ending in W, W at 0.9 Å, Ti at 1.8 Å, Ti at 2.7 Å, which ranks 1.06 J/m² behind: contact potential −0.03 eV and work of separation 0.89 J/m², with a bare work function of 4.46 eV for TiW and C–W nearest across (its joined cell's furthest atom, of W, moved 0.26 Å)"], "bonding": "shortest distance across 2.18 Å (C–Ti, the film's atom first); contacts within 1.17 times their covalent radii and 0.7 Å of both atoms' shortest: C–Ti 60.3 per nm² at 2.18–2.76 Å", "structure": {"cell_A": [[8.968, 0.0, 0.0], [-4.484, 7.766, 0.0], [0.0, 0.0, 40.32]], "symbols": "W W Ti Ti W W Ti Ti W W Ti Ti W W Ti Ti W W Ti Ti W W Ti Ti W W Ti Ti W W Ti Ti W W Ti Ti W W Ti Ti W W Ti Ti W W Ti Ti W W Ti Ti W W Ti Ti W W Ti Ti W W Ti Ti C C C C C C C C C C C C C C C C C C C C C C C C C C C C C C C C C C C C C C C C C C C C C C C C C C C C C C C C C C C C C C C C C C C C C C C C C C C C C C C C C C C C C C C C C C C C C C C C C C C C C C C C", "substrate_atoms": 64, "positions_from_the_learned_potential_A": [[4.48, 7.76, 7.4], [2.25, 1.29, 8.11], [0.0, 2.59, 8.8], [4.48, 7.76, 9.87], [2.24, 1.29, 10.77], [-0.0, 2.59, 11.67], [0.0, 0.0, 12.58], [2.24, 1.29, 13.49], [0.0, 2.59, 14.41], [0.0, 0.0, 15.32], [2.24, 1.3, 16.23], [0.02, 2.59, 17.19], [-0.0, 0.03, 18.06], [2.24, 1.3, 18.94], [0.09, 2.74, 20.06], [-0.2, 0.37, 20.72], [6.73, 3.88, 7.4], [0.0, 5.17, 8.11], [-2.24, 6.47, 8.8], [6.73, 3.88, 9.87], [-0.0, 5.18, 10.77], [-2.24, 6.47, 11.67], [-2.24, 3.88, 12.58], [0.0, 5.18, 13.49], [-2.24, 6.47, 14.41], [-2.24, 3.88, 15.32], [0.0, 5.18, 16.21], [-2.25, 6.49, 17.19], [-2.24, 3.89, 18.0], [0.03, 5.18, 18.91], [-2.41, 6.48, 20.06], [-2.24, 3.89, 20.5], [0.0, 7.76, 7.4], [6.73, 1.29, 8.11], [4.49, 2.59, 8.8], [-0.0, 7.76, 9.87], [6.72, 1.29, 10.77], [4.48, 2.59, 11.67], [4.48, 0.0, 12.58], [6.73, 1.29, 13.49], [4.48, 2.59, 14.41], [4.48, 0.0, 15.32], [6.73, 1.29, 16.21], [4.48, 2.57, 17.19], [-0.02, 7.75, 18.06], [6.71, 1.27, 18.91], [4.57, 2.44, 20.06], [-0.21, 7.41, 20.72], [2.24, 3.88, 7.4], [4.49, 5.17, 8.11], [2.24, 6.47, 8.8], [2.24, 3.88, 9.87], [4.48, 5.18, 10.77], [2.24, 6.47, 11.67], [2.24, 3.88, 12.58], [4.48, 5.18, 13.49], [2.24, 6.47, 14.41], [2.24, 3.88, 15.32], [4.48, 5.18, 16.21], [2.24, 6.47, 17.18], [2.27, 3.88, 18.05], [4.47, 5.21, 18.91], [2.25, 6.47, 19.99], [2.66, 3.88, 20.72], [6.11, 1.42, 32.92], [6.46, 0.03, 32.92], [6.13, 1.44, 29.41], [5.09, 0.44, 29.41], [6.08, 1.46, 25.93], [6.43, 0.07, 25.93], [6.05, 1.49, 22.54], [5.02, 0.52, 22.65], [3.7, 0.82, 32.92], [-0.44, 7.2, 32.92], [3.71, 0.84, 29.41], [-1.81, 7.61, 29.41], [3.67, 0.86, 25.93], [-0.47, 7.24, 25.93], [3.64, 0.91, 22.48], [-1.88, 7.67, 22.43], [0.94, 6.8, 32.92], [1.28, 5.4, 32.92], [0.95, 6.82, 29.41], [-0.08, 5.82, 29.41], [0.91, 6.84, 25.93], [1.26, 5.44, 25.94], [0.88, 6.88, 22.67], [-0.15, 5.88, 22.58], [1.28, 0.23, 32.92], [-2.85, 6.6, 32.92], [1.3, 0.25, 29.41], [4.75, 7.02, 29.41], [1.26, 0.27, 25.93], [-2.88, 6.64, 25.92], [1.21, 0.28, 22.48], [4.67, 7.05, 22.65], [-1.47, 6.2, 32.92], [-1.13, 4.81, 32.92], [-1.46, 6.22, 29.41], [-2.5, 5.22, 29.41], [-1.5, 6.24, 25.92], [-1.16, 4.85, 25.93], [-1.53, 6.28, 22.44], [-2.6, 5.28, 22.41], [0.25, 4.41, 32.92], [0.6, 3.01, 32.92], [0.26, 4.43, 29.41], [-0.77, 3.43, 29.41], [0.22, 4.45, 25.93], [0.57, 3.05, 25.93], [0.18, 4.49, 22.55], [-0.85, 3.5, 22.41], [3.35, 7.39, 32.92], [3.7, 6.0, 32.92], [3.37, 7.41, 29.41], [2.33, 6.42, 29.41], [3.33, 7.43, 25.93], [3.67, 6.04, 25.93], [3.28, 7.46, 22.67], [2.24, 6.48, 22.65], [5.08, 5.6, 32.92], [5.42, 4.21, 32.92], [5.09, 5.62, 29.41], [4.06, 4.63, 29.41], [5.05, 5.64, 25.93], [5.39, 4.25, 25.92], [4.99, 5.68, 22.55], [3.96, 4.7, 22.58], [-2.16, 3.81, 32.92], [7.15, 2.42, 32.92], [-2.15, 3.83, 29.41], [5.78, 2.83, 29.41], [-2.19, 3.85, 25.92], [7.12, 2.46, 25.93], [-2.24, 3.89, 22.57], [5.7, 2.88, 22.4], [-0.44, 2.02, 32.92], [-0.09, 0.62, 32.92], [-0.43, 2.04, 29.41], [7.5, 1.04, 29.41], [-0.47, 2.06, 25.93], [-0.12, 0.66, 25.93], [-0.52, 2.08, 22.44], [7.41, 1.09, 22.58], [2.66, 5.01, 32.92], [3.01, 3.61, 32.92], [2.68, 5.02, 29.41], [1.64, 4.03, 29.41], [2.64, 5.04, 25.93], [2.98, 3.65, 25.93], [2.58, 5.09, 22.67], [1.54, 4.09, 22.65], [4.39, 3.21, 32.92], [4.73, 1.82, 32.92], [4.4, 3.23, 29.41], [3.37, 2.24, 29.41], [4.36, 3.25, 25.92], [4.7, 1.86, 25.93], [4.3, 3.3, 22.44], [3.27, 2.31, 22.43], [1.97, 2.62, 32.92], [2.32, 1.22, 32.92], [1.99, 2.64, 29.41], [0.95, 1.64, 29.41], [1.95, 2.66, 25.92], [2.29, 1.26, 25.93], [1.89, 2.7, 22.48], [0.86, 1.68, 22.43]], "relaxed_positions_A": [[4.48, 7.76, 7.4], [2.25, 1.29, 8.11], [0.0, 2.59, 8.8], [4.48, 7.76, 9.87], [2.24, 1.29, 10.77], [-0.0, 2.59, 11.67], [0.0, 0.0, 12.58], [2.24, 1.29, 13.49], [0.0, 2.59, 14.41], [0.0, 0.0, 15.32], [2.23, 1.29, 16.29], [-0.01, 2.57, 17.37], [-0.01, -0.02, 18.07], [2.22, 1.3, 18.89], [0.51, 3.44, 20.52], [-0.52, 0.94, 20.58], [6.73, 3.88, 7.4], [0.0, 5.17, 8.11], [-2.24, 6.47, 8.8], [6.73, 3.88, 9.87], [-0.0, 5.18, 10.77], [-2.24, 6.47, 11.67], [-2.24, 3.88, 12.58], [0.0, 5.18, 13.49], [-2.24, 6.47, 14.41], [-2.24, 3.88, 15.32], [-0.01, 5.18, 16.16], [-2.24, 6.51, 17.39], [-2.25, 3.88, 17.93], [-0.03, 5.2, 18.69], [-3.27, 6.54, 20.52], [-2.27, 3.9, 20.45], [0.0, 7.76, 7.4], [6.73, 1.29, 8.11], [4.49, 2.59, 8.8], [0.0, 7.76, 9.87], [6.72, 1.29, 10.77], [4.48, 2.59, 11.67], [4.48, 0.0, 12.58], [6.73, 1.29, 13.49], [4.48, 2.59, 14.41], [4.48, 0.0, 15.32], [6.73, 1.29, 16.16], [4.42, 2.6, 17.36], [-0.0, 7.8, 18.07], [6.73, 1.31, 18.67], [4.91, 1.72, 20.51], [-0.58, 6.92, 20.59], [2.24, 3.88, 7.4], [4.49, 5.17, 8.11], [2.24, 6.47, 8.8], [2.24, 3.88, 9.87], [4.48, 5.18, 10.77], [2.24, 6.47, 11.67], [2.24, 3.88, 12.58], [4.48, 5.18, 13.49], [2.24, 6.47, 14.41], [2.24, 3.88, 15.32], [4.48, 5.18, 16.17], [2.22, 6.48, 17.2], [2.2, 3.89, 18.07], [4.48, 5.15, 18.68], [2.22, 6.5, 20.12], [3.24, 3.87, 20.59], [5.94, 1.38, 32.67], [6.29, -0.01, 32.67], [5.96, 1.4, 29.16], [4.92, 0.41, 29.16], [6.11, 1.47, 25.83], [6.44, 0.08, 25.82], [6.0, 1.51, 22.57], [4.98, 0.52, 22.53], [3.53, 0.78, 32.67], [-0.61, 7.16, 32.67], [3.54, 0.8, 29.16], [-1.98, 7.58, 29.16], [3.69, 0.88, 25.82], [-0.45, 7.25, 25.83], [3.6, 0.9, 22.34], [-1.94, 7.67, 22.35], [0.77, 6.76, 32.67], [1.12, 5.36, 32.67], [0.78, 6.78, 29.16], [-0.25, 5.78, 29.16], [0.93, 6.84, 25.83], [1.27, 5.45, 25.83], [0.83, 6.88, 22.49], [-0.21, 5.9, 22.61], [1.11, 0.19, 32.67], [-3.02, 6.56, 32.67], [1.13, 0.21, 29.16], [4.58, 6.98, 29.16], [1.27, 0.28, 25.82], [-2.87, 6.65, 25.83], [1.15, 0.32, 22.34], [4.62, 7.09, 22.53], [-1.64, 6.16, 32.67], [-1.3, 4.77, 32.67], [-1.63, 6.18, 29.16], [-2.67, 5.19, 29.16], [-1.48, 6.25, 25.83], [-1.14, 4.86, 25.84], [-1.58, 6.3, 22.58], [-2.63, 5.29, 22.53], [0.08, 4.37, 32.67], [0.43, 2.98, 32.67], [0.09, 4.39, 29.16], [-0.94, 3.39, 29.16], [0.24, 4.45, 25.84], [0.59, 3.06, 25.83], [0.15, 4.5, 22.58], [-0.89, 3.52, 22.54], [3.18, 7.36, 32.67], [3.53, 5.96, 32.67], [3.2, 7.38, 29.16], [2.16, 6.38, 29.16], [3.34, 7.44, 25.82], [3.69, 6.05, 25.83], [3.23, 7.49, 22.49], [2.21, 6.49, 22.49], [4.91, 5.56, 32.67], [5.25, 4.17, 32.67], [4.92, 5.58, 29.16], [3.89, 4.59, 29.16], [5.07, 5.66, 25.84], [5.42, 4.27, 25.84], [4.97, 5.7, 22.58], [3.93, 4.69, 22.61], [-2.33, 3.77, 32.67], [6.98, 2.38, 32.67], [-2.32, 3.79, 29.16], [5.61, 2.8, 29.16], [-2.17, 3.87, 25.84], [7.14, 2.47, 25.84], [-2.27, 3.91, 22.63], [5.67, 2.91, 22.53], [-0.61, 1.98, 32.67], [-0.26, 0.59, 32.67], [-0.6, 2.0, 29.16], [7.34, 1.0, 29.16], [-0.45, 2.07, 25.83], [-0.11, 0.68, 25.83], [-0.55, 2.11, 22.58], [7.39, 1.12, 22.61], [2.49, 4.97, 32.67], [2.84, 3.57, 32.67], [2.51, 4.99, 29.16], [1.47, 3.99, 29.16], [2.66, 5.06, 25.83], [3.0, 3.66, 25.83], [2.57, 5.11, 22.49], [1.52, 4.11, 22.53], [4.22, 3.17, 32.67], [4.56, 1.78, 32.67], [4.23, 3.19, 29.16], [3.2, 2.2, 29.16], [4.39, 3.27, 25.83], [4.73, 1.87, 25.83], [4.28, 3.31, 22.58], [3.27, 2.32, 22.35], [1.8, 2.58, 32.67], [2.15, 1.18, 32.67], [1.82, 2.6, 29.16], [0.78, 1.6, 29.16], [1.97, 2.67, 25.82], [2.31, 1.27, 25.81], [1.88, 2.73, 22.34], [0.82, 1.73, 22.35]], "largest_force_eV_per_A": 0.237}, "notes_on_the_results": {"warnings": ["C has few states at its Fermi level, which its faces, strain or doping can therefore move, and it's calculated without spin–orbit coupling. On this k-mesh its slab shows a gap of 0.16 eV, within which that level is unsure, and the standard errors allow half of it.", "The joined cell has rearranged, moving an atom of Ti in TiW by 1.2 Å, and another search could end elsewhere."]}, "run_times": ["structure search with the learned potential PET-MAD and D3 (168 atoms): 938 s on 16 vCPUs (AMD EPYC).", "r²SCAN+rVV10 relaxation of a slab in our DFT code, 8 runs (64 to 168 atoms): 50 to 1,007 s each on 16 vCPUs (AMD EPYC, Intel Xeon).", "r²SCAN+rVV10 single point of a slab in our DFT code, 6 runs (64 to 168 atoms): 136 to 817 s each on 60 vCPUs (AMD EPYC, Intel Xeon).", "r²SCAN+rVV10 single point of a slab in our DFT code (104 atoms): 177 s on 16 vCPUs (Intel Xeon)."]}